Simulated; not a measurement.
{"formula": "Ti5Zn2C3", "space_group": "R-3m", "property": "relaxed structure and formation energy", "method": {"name": "r²SCAN", "program": "dft", "known_error": "On alloys and other crystals with few anions or none in our tests, it missed measured formation enthalpies by 0.05 eV per atom and volumes by 1.5% on average. Its competing phases and elements may have used any of our builds. Put on one zero, their energies agreed within 0.13 meV per atom in nine of ten, but about one magnetic run in fifty ended in another state."}, "notes": ["A learned potential took the relaxation's first steps, and DFT finished it. No distortion of lower symmetry was looked for, except any that an order of spins or orbitals brings, so the crystal may be unstable against one.", "The hull is built from a list of measured and predicted phases of these elements, in the same method. Most of those were relaxed by a learned potential and then loosely by DFT, which in a few left the potential's cell as it was.", "In our tests the cohesive energies of 22 transition metals missed by 0.4 eV per atom on average, and a compound carries its elements' errors in proportion.", "The states at the Fermi level are averaged over about 0.1 eV.", "A label such as Ti1 counts that element's sites, in the structure's order.", "The formation energy is relative to ω-Ti (lower in r²SCAN than its usual form), hcp Zn and graphite.", "Our list of phases has no other structure of this formula, so none was compared."], "values": {"formation_energy_eV_per_atom": -0.711, "energy_above_hull_meV_per_atom": 44, "cohesive_energy_eV_per_atom": 5.63, "band_gap_eV": 0.0, "states_at_fermi_level_per_eV_per_atom": 0.39, "unenhanced_sommerfeld_coefficient_mJ_per_K2_per_mol_of_atoms": 0.92, "density_g_per_cm3": 5.18, "volume_Å3_per_atom": 13.01, "magnetic_order": "none", "dimensions_of_bonding": 3, "is_polar": false, "nearest_neighbours_Å": {"Ti–C": 2.07, "Ti–Zn": 2.86}, "neighbours": {"Ti1": "6 C at 2.19 Å and 12 Ti (6 at 2.96 and 6 at 3.06 Å) [TiC₆ octahedron]", "Ti2": "3 C at 2.11 Å, 3 Zn at 2.86 Å and 9 Ti (3 at 2.90 and 6 at 3.06 Å)", "Ti3": "3 C at 2.07 Å, 3 Zn at 2.87 Å and 9 Ti (3 at 2.96 and 6 at 3.06 Å)", "Zn": "6 Ti (3 at 2.86 and 3 at 2.87 Å) and 6 Zn at 3.06 Å [anticuboctahedron]", "C1": "6 Ti at 2.11 Å [CTi₆ octahedron]", "C2": "6 Ti (3 at 2.07 and 3 at 2.19 Å) [CTi₆ octahedron, angles 88 to 95°]"}, "lowest_mixture_of_other_formulas": [{"formula": "Ti3Zn3C", "space_group": "Fd-3m", "share_of_atoms": 0.467, "formation_energy_eV_per_atom": -0.521, "structure_is_from": "the Materials Project"}, {"formula": "Ti6C5", "space_group": "C2/m", "share_of_atoms": 0.367, "formation_energy_eV_per_atom": -0.984, "structure_is_from": "Alexandria"}, {"formula": "Ti3C2", "space_group": "Fddd", "share_of_atoms": 0.167, "formation_energy_eV_per_atom": -0.903, "structure_is_from": "Alexandria"}], "energy_above_that_mixture_meV_per_atom": 44}, "structure": {"cell": {"a": 3.056, "c": 48.248}, "sites": [["Ti", "3a", 0, 0, 0], ["Ti", "6c", 0, 0, 0.1906], ["Ti", "6c", 0, 0, 0.284], ["Zn", "6c", 0, 0, 0.0962], ["C", "3b", 0, 0, 0.5], ["C", "6c", 0, 0, 0.3603]], "relaxed_in": "r²SCAN", "before_relaxation": {"source": "a calculated one, made by putting other elements into a structure from the Materials Project or the Crystallography Open Database and relaxing it with the learned potential PET-OMat", "space_group": "R-3m", "cell": {"a": 3.069, "c": 48.494}, "sites": [["Ti", "3a", 0, 0, 0], ["Ti", "6c", 0, 0, 0.1902], ["Ti", "6c", 0, 0, 0.2844], ["Zn", "6c", 0, 0, 0.0962], ["C", "3b", 0, 0, 0.5], ["C", "6c", 0, 0, 0.3601]]}}, "notes_on_the_results": {"notes": ["Through its 6 C, Ti1 shares edges with 12 Ti, and corners with 6 Ti (Ti–C–Ti 175°). Through their 3 C, Ti2 and Ti3 each share edges with 3 Ti, and corners with 9 Ti (Ti–C–Ti 93 to 180°). That count leaves out Zn.", "No lower state came from starting with parallel spins."]}, "run_times": {"relaxation_and_ground_state": ["The learned potential PET-MAD, first guess at the structure, which DFT may not use (10 atoms): 14 s on 4 vCPUs (Intel Xeon).", "r²SCAN single point, 5 runs (10 atoms): from 7 s (289 k-points, light settings) to 14 s (289 k-points, spin-polarised, light settings) on 4 vCPUs (AMD EPYC), summing to 56 s.", "r²SCAN relaxation (10 atoms, 361 k-points, 6 steps): 9 s on 16 vCPUs (AMD EPYC).", "r²SCAN single point with band energies (10 atoms, 338 k-points, bands at 179 k-points): 11 s on 16 vCPUs (AMD EPYC).", "Together these used 10 vCPU-minutes."]}}